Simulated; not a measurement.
{"material": "amorphous SiO₂/largely crystalline HfO₂ with an oxide layer of 50% W and 50% Zr", "family": "dipole layers between amorphous silica and largely crystalline hafnia", "design": {"dopant": "W", "codopant": "Zr", "share": 50}, "added_cations_1e14_per_cm2": {"W": 3.63, "Zr": 3.63}, "method": "Learned potentials made this structure. NEP89 quenched the two films, and PET-MAD relaxed them, and then, with every mass set to 25 u, melted the middle of the stack at 5000 K, held it at 3200 K for 4.5 ps, cooled it to 1400 K in 9 ps and then to 100 K, and relaxed it. r²SCAN at 500 eV (PAW, Γ point, dipole correction) then relaxed it for up to 12 steps, towards 0.12 eV/Å. Atoms tagged 0 stayed where the potentials put them, and those tagged 2 moved as one body. The undoped stacks' and crystalline oxides' values were calculated beforehand in the DFT code, with the same PAW files. A threshold shift is the vacuum step of a blank, which is the same stack with a layer of HfO₂, less this stack's.", "check_against_measurements": "This method missed its check: for six elements, differences between mean shifts were 0.32 V off, where 0.25 was allowed and predicting no change gives 0.44. That supports a large change's direction, and not its size. The other quantities are unchecked. No measured shift was compared for W. No measured shift was compared for Zr.", "limits": "There is no silicon channel, gate metal or fixed charge, and the layer was put at the interface by hand. The potentials have no explicit long-range electrostatics. PET-MAD's energies favour large dipoles more than r²SCAN's do, so it probably exaggerates differences between layers. The slab's free faces can set its gap. The melt's height is fixed by an assumed volume for each oxide, which the added thickness mostly repeats.", "note": "This is one small glass. Its step scatters from glass to glass by 0.6 to 1.2 V, depending on the layer, so only the mean of many is a prediction. A state's shares are as the DFT code divides it among the atoms, and another division would give other shares.", "zero_of_the_shifts": "The blank only adds HfO₂ to HfO₂, which should shift nothing, yet its vacuum step lies 0.26 ± 0.05 V from that of the stack with no layer, for an unknown cause. So the zero of these shifts is unsure by about that much, and those from the blank were mostly more negative than the measured ones. This layer's mean shift is negative from the blank and positive from the stack with no layer, so the calculation doesn't show which way it moves a threshold.", "threshold_shift_of_all_cells_V": {"mean": -0.053, "standard_error": 0.065, "cells": 128, "mean_from_the_stack_with_no_layer": 0.211}, "r2SCAN": {"vacuum_step_hafnia_less_silica_eV": -1.721, "slab_gap_eV": 2.398, "highest_filled_state_shares": {"Si": 0.06, "O": 0.94, "Hf": 0.0, "Zr": 0.0, "W": 0.0}, "lowest_empty_state_shares": {"Si": 0.0, "O": 0.37, "Hf": 0.05, "Zr": 0.01, "W": 0.57}, "threshold_shift_V": -0.063, "largest_force_left_eV_per_angstrom": 0.108, "dopants": {"W": {"effective_coordination_number": 4.88, "oxygen_bond_angstrom": 1.853, "share_of_its_oxygens_on_Si": 0.1, "share_of_its_oxygens_on_Hf": 0.55}, "Zr": {"effective_coordination_number": 5.59, "oxygen_bond_angstrom": 2.101, "share_of_its_oxygens_on_Si": 0.2, "share_of_its_oxygens_on_Hf": 0.55}}, "Si_O_Si_bridges": 43, "oxygens_on_one_Si": 9, "O_O_bonds": 0}, "structure_from_the_learned_potentials": {"cell_angstrom": [10.5, 10.5, 30.0], "elements": "Si Si Si O O Si O Si O O O O O Si O Si O Si O O O Si O O Si O O O O O Si Si Si O Si Si O Si O O O O Si O Si O O O O O Si Si O O O Si Si O O O Si O O Si O O O O O O O O O O Hf O Hf Hf Hf O O Hf O O O O O O Hf Hf O Hf Hf O O Hf Hf O O Hf Hf Hf O O O Hf O Hf O Hf Hf O O O O O Hf O O Hf O O O O O O O O O O Hf O O O O O Hf O O Hf O O O Hf Zr O O O O Zr W O O O O O W O O O W W O O Zr O O O O O Zr O", "tags": "0111111110000101010111011111001000110011111001111100000000010000100101112111222211211221122121221212212121112212111211221111212112112221212222211111111111111111111111111111", "positions_angstrom": [[6.223, 4.49, 6.642], [6.249, 4.211, 9.78], [8.593, 2.477, 10.668], [4.334, 3.536, 12.981], [0.588, 7.82, 14.182], [1.494, 5.655, 10.751], [0.949, 5.035, 9.363], [10.469, 7.317, 12.702], [0.503, 5.957, 11.999], [4.187, 0.811, 5.991], [7.568, 8.087, 6.093], [6.368, 3.982, 8.17], [7.666, 4.291, 5.894], [5.148, 7.222, 12.924], [9.73, 7.758, 7.574], [2.844, 0.582, 11.416], [4.166, 2.169, 8.185], [6.538, 9.782, 12.451], [9.373, 4.705, 7.828], [5.937, 0.574, 13.199], [1.39, 1.363, 11.228], [0.314, 1.534, 12.451], [4.89, 8.663, 6.446], [0.622, 5.163, 14.666], [7.815, 7.588, 14.078], [6.499, 5.792, 10.007], [8.947, 6.981, 13.107], [7.05, 10.224, 10.964], [3.679, 10.112, 8.285], [10.27, 10.38, 7.302], [7.469, 0.092, 9.443], [9.988, 9.17, 8.316], [6.169, 7.696, 6.902], [6.127, 0.39, 8.467], [7.356, 7.045, 9.579], [4.074, 4.505, 11.731], [9.416, 6.224, 5.545], [9.2, 7.764, 6.039], [9.752, 3.466, 10.208], [2.519, 4.58, 11.37], [4.007, 7.719, 13.991], [0.298, 8.487, 11.593], [1.469, 8.553, 10.439], [8.571, 9.499, 8.993], [10.389, 3.931, 8.841], [8.738, 7.233, 10.18], [8.314, 1.461, 9.457], [7.232, 3.352, 10.764], [2.146, 7.084, 10.321], [7.588, 9.118, 13.513], [9.216, 4.729, 6.198], [3.746, 9.859, 6.665], [6.428, 7.874, 8.526], [5.076, 3.48, 6.036], [2.205, 9.547, 6.124], [0.645, 10.102, 5.968], [0.906, 2.618, 6.299], [0.977, 9.071, 8.936], [0.717, 1.18, 5.497], [4.786, 3.959, 10.378], [3.995, 2.358, 6.565], [5.842, 6.102, 6.604], [2.51, 2.918, 6.173], [4.596, 0.791, 8.948], [4.141, 1.001, 10.481], [0.59, 2.769, 7.919], [10.373, 3.712, 5.622], [2.595, 9.545, 11.013], [10.183, 8.895, 5.273], [6.448, 6.747, 13.756], [3.271, 0.872, 12.929], [4.57, 6.017, 12.062], [9.742, 4.578, 22.904], [1.482, 4.342, 16.787], [9.525, 1.136, 17.188], [6.566, 3.554, 19.873], [0.992, 0.443, 23.197], [6.241, 8.351, 24.294], [2.737, 3.105, 24.297], [6.241, 9.825, 22.905], [4.69, 5.676, 21.055], [9.683, 6.418, 20.17], [6.241, 1.853, 22.712], [0.695, 0.627, 21.017], [7.864, 8.728, 20.922], [4.489, 1.808, 24.669], [0.991, 1.813, 24.67], [4.416, 0.487, 21.085], [9.408, 9.805, 20.583], [9.741, 3.107, 24.297], [2.742, 9.828, 22.911], [9.914, 2.559, 20.667], [6.238, 3.104, 24.296], [4.311, 2.959, 20.533], [0.991, 7.061, 24.67], [9.744, 8.356, 24.298], [0.591, 9.687, 15.068], [2.742, 1.855, 22.711], [5.496, 7.915, 16.148], [4.491, 0.441, 23.196], [4.489, 5.69, 23.19], [7.025, 6.98, 17.311], [6.244, 7.102, 22.707], [2.515, 2.397, 15.332], [7.987, 1.808, 24.668], [1.151, 9.277, 18.5], [7.935, 5.952, 21.125], [4.561, 9.526, 19.238], [7.992, 7.058, 24.663], [0.99, 5.694, 23.194], [6.489, 7.302, 20.514], [0.987, 4.255, 24.723], [9.68, 10.23, 18.662], [0.381, 6.029, 18.276], [5.662, 0.716, 18.918], [4.49, 4.249, 24.718], [2.666, 1.66, 20.49], [9.36, 10.331, 15.772], [9.747, 1.857, 22.713], [2.742, 8.354, 24.296], [5.895, 5.934, 18.894], [6.144, 8.385, 18.664], [1.331, 3.165, 20.766], [0.678, 8.35, 16.816], [7.989, 4.251, 24.719], [8.182, 1.084, 20.881], [9.744, 9.828, 22.91], [0.185, 8.346, 20.077], [10.097, 2.66, 15.829], [6.24, 4.575, 22.904], [2.955, 6.789, 20.552], [2.704, 8.068, 19.066], [4.492, 7.056, 24.663], [2.74, 7.105, 22.71], [9.752, 7.107, 22.71], [1.134, 0.426, 16.916], [7.99, 5.69, 23.192], [1.132, 5.981, 20.999], [2.738, 4.577, 22.908], [7.991, 0.44, 23.197], [4.493, 9.498, 24.721], [7.99, 9.5, 24.722], [0.993, 9.503, 24.727], [6.093, 1.704, 20.529], [1.192, 4.183, 18.862], [0.415, 0.314, 13.477], [0.725, 2.879, 13.328], [8.381, 6.979, 18.72], [4.617, 8.195, 20.776], [0.864, 6.378, 16.332], [3.798, 8.322, 15.74], [2.575, 2.507, 18.52], [9.255, 1.75, 11.964], [6.919, 4.888, 16.681], [7.649, 2.145, 17.113], [5.509, 8.55, 12.06], [0.989, 3.422, 15.084], [3.101, 5.1, 19.251], [2.741, 9.724, 15.127], [10.317, 2.357, 18.699], [6.345, 3.177, 16.456], [4.965, 4.434, 19.44], [6.427, 3.113, 14.708], [3.918, 9.645, 17.216], [4.638, 1.859, 13.96], [8.164, 7.403, 15.661], [9.753, 4.404, 19.977], [2.659, 0.122, 19.101], [4.921, 3.728, 17.753], [2.837, 6.93, 16.336], [3.062, 1.175, 17.102], [4.862, 1.785, 16.117]]}, "structure_after_r2SCAN": {"cell_angstrom": [10.5, 10.5, 30.0], "elements": "Si Si Si O O Si O Si O O O O O Si O Si O Si O O O Si O O Si O O O O O Si Si Si O Si Si O Si O O O O Si O Si O O O O O Si Si O O O Si Si O O O Si O O Si O O O O O O O O O O Hf O Hf Hf Hf O O Hf O O O O O O Hf Hf O Hf Hf O O Hf Hf O O Hf Hf Hf O O O Hf O Hf O Hf Hf O O O O O Hf O O Hf O O O O O O O O O O Hf O O O O O Hf O O Hf O O O Hf Zr O O O O Zr W O O O O O W O O O W W O O Zr O O O O O Zr O", "tags": "0111111110000101010111011111001000110011111001111100000000010000100101112111222211211221122121221212212121112212111211221111212112112221212222211111111111111111111111111111", "positions_angstrom": [[6.223, 4.49, 6.642], [6.227, 4.21, 9.765], [8.554, 2.475, 10.582], [4.318, 3.619, 12.919], [0.454, 7.764, 14.08], [1.47, 5.655, 10.697], [0.968, 5.029, 9.307], [10.363, 7.282, 12.583], [0.422, 5.935, 11.895], [4.187, 0.811, 5.991], [7.568, 8.087, 6.093], [6.368, 3.982, 8.17], [7.666, 4.291, 5.894], [5.073, 7.284, 12.746], [9.73, 7.758, 7.574], [2.791, 0.581, 11.345], [4.166, 2.169, 8.185], [6.505, 9.811, 12.344], [9.373, 4.705, 7.828], [5.834, 0.545, 13.12], [1.333, 1.317, 11.068], [0.258, 1.508, 12.291], [4.89, 8.663, 6.446], [0.359, 5.142, 14.48], [7.719, 7.578, 13.934], [6.54, 5.772, 10.026], [8.832, 6.963, 12.951], [7.084, 10.339, 10.927], [3.679, 10.112, 8.285], [10.27, 10.38, 7.302], [7.491, 0.13, 9.389], [9.988, 9.17, 8.316], [6.169, 7.696, 6.902], [6.127, 0.39, 8.467], [7.37, 7.03, 9.558], [4.032, 4.547, 11.648], [9.416, 6.224, 5.545], [9.2, 7.764, 6.039], [9.705, 3.509, 10.2], [2.467, 4.576, 11.346], [3.904, 7.816, 13.758], [0.258, 8.475, 11.532], [1.463, 8.545, 10.423], [8.571, 9.499, 8.993], [10.389, 3.931, 8.841], [8.759, 7.229, 10.124], [8.333, 1.504, 9.32], [7.162, 3.284, 10.728], [2.14, 7.08, 10.3], [7.528, 9.12, 13.409], [9.216, 4.729, 6.198], [3.746, 9.859, 6.665], [6.428, 7.874, 8.526], [5.076, 3.48, 6.036], [2.205, 9.547, 6.124], [0.645, 10.102, 5.968], [0.906, 2.618, 6.299], [0.977, 9.071, 8.936], [0.717, 1.18, 5.497], [4.739, 3.99, 10.305], [3.995, 2.358, 6.565], [5.842, 6.102, 6.604], [2.51, 2.918, 6.173], [4.596, 0.791, 8.948], [4.126, 0.997, 10.474], [0.59, 2.769, 7.919], [10.373, 3.712, 5.622], [2.59, 9.519, 11.027], [10.183, 8.895, 5.273], [6.332, 6.779, 13.618], [3.151, 0.95, 12.858], [4.492, 6.08, 11.896], [9.572, 4.543, 22.654], [1.303, 4.358, 16.566], [9.351, 1.114, 16.969], [6.391, 3.533, 19.574], [0.823, 0.408, 22.947], [6.072, 8.316, 24.044], [2.568, 3.07, 24.046], [6.072, 9.79, 22.654], [4.515, 5.638, 20.815], [9.515, 6.402, 19.939], [6.072, 1.818, 22.461], [0.546, 0.588, 20.769], [7.703, 8.703, 20.729], [4.32, 1.773, 24.419], [0.822, 1.778, 24.419], [4.255, 0.464, 20.84], [9.238, 9.782, 20.359], [9.572, 3.072, 24.046], [2.573, 9.793, 22.66], [9.742, 2.539, 20.412], [6.069, 3.068, 24.046], [4.15, 2.951, 20.3], [0.822, 7.026, 24.42], [9.575, 8.32, 24.048], [0.441, 9.671, 14.91], [2.572, 1.82, 22.461], [5.33, 7.858, 15.969], [4.322, 0.406, 22.946], [4.32, 5.654, 22.939], [6.867, 6.97, 17.108], [6.075, 7.066, 22.457], [2.351, 2.408, 15.192], [7.818, 1.773, 24.417], [0.982, 9.295, 18.301], [7.759, 5.914, 20.884], [4.394, 9.5, 19.019], [7.823, 7.023, 24.413], [0.821, 5.659, 22.943], [6.334, 7.29, 20.285], [0.818, 4.22, 24.472], [9.516, 10.222, 18.447], [0.196, 6.026, 18.066], [5.482, 0.714, 18.675], [4.32, 4.214, 24.467], [2.499, 1.655, 20.246], [9.193, 10.298, 15.575], [9.578, 1.822, 22.462], [2.573, 8.318, 24.046], [5.716, 5.936, 18.676], [5.987, 8.395, 18.461], [1.151, 3.142, 20.536], [0.516, 8.342, 16.651], [7.82, 4.216, 24.468], [7.999, 1.066, 20.636], [9.574, 9.793, 22.659], [0.015, 8.329, 19.863], [9.942, 2.602, 15.586], [6.071, 4.54, 22.654], [2.782, 6.771, 20.301], [2.538, 8.072, 18.842], [4.323, 7.021, 24.413], [2.571, 7.07, 22.459], [9.582, 7.072, 22.46], [0.972, 0.411, 16.709], [7.821, 5.655, 22.942], [0.966, 5.946, 20.752], [2.569, 4.542, 22.657], [7.822, 0.404, 22.946], [4.324, 9.463, 24.471], [7.82, 9.465, 24.472], [0.824, 9.468, 24.476], [5.926, 1.695, 20.272], [1.012, 4.185, 18.64], [0.346, 0.297, 13.323], [0.661, 2.879, 13.12], [8.202, 7.004, 18.531], [4.446, 8.162, 20.551], [0.672, 6.384, 16.107], [3.646, 8.318, 15.529], [2.425, 2.506, 18.296], [9.194, 1.687, 11.842], [6.828, 4.885, 16.536], [7.51, 2.132, 16.983], [5.519, 8.574, 11.865], [0.823, 3.42, 14.881], [2.922, 5.106, 19.004], [2.569, 9.706, 14.939], [10.184, 2.347, 18.459], [6.229, 3.186, 16.303], [4.786, 4.427, 19.202], [6.385, 3.108, 14.568], [3.783, 9.641, 16.988], [4.573, 1.891, 13.824], [8.074, 7.371, 15.507], [9.579, 4.381, 19.735], [2.512, 0.123, 18.863], [4.726, 3.786, 17.488], [2.672, 6.918, 16.073], [2.914, 1.176, 16.887], [4.75, 1.802, 15.942]]}, "run_times": ["melt and quench of 2 cells with the learned potential PET-MAD, 64 runs (172 atoms): 2,809 to 6,011 s each on 4 vCPUs (AMD EPYC, Intel Xeon).", "r²SCAN relaxation, 128 runs (172 atoms): 131 to 934 s each on 16 vCPUs (AMD EPYC, Intel Xeon).", "HSE06 single point, 4 runs (172 atoms): 763 to 1,164 s each on 16 vCPUs (Intel Xeon)."]}